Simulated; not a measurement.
{"formula": "BaSn2S5", "space_group": "Pccn", "property": "a U for most anions' p and metals' d shells, and the gap", "method": {"name": "ACBN0, starting from the crystal as relaxed in r²SCAN+rVV10", "program": "Octopus 16.4; Quantum ESPRESSO 7.5", "run_in": "PBEsol+U by ACBN0", "as_run": ["Octopus calculated a U, less its J, for each shell below, from its own orbitals and occupations by ACBN0, self-consistently in PBEsol, without spin or spin–orbit coupling and with no atom moved."], "by_quantity": ["band gap: PBEsol with ACBN0's U's"], "in_general": "ACBN0 gives most anions' p shells and most metals' filled or filling d shells a U, from their Hartree–Fock energy, self-consistently in PBEsol without spin–orbit coupling. Its orbitals aren't orthogonalised, which can change gaps by 1 eV. A magnet starts from its ground state's order, and its orbitals' states aren't searched. On 67 crystals, four magnetic, our tests missed measured gaps by 0.5 eV on average, and by up to 2.4. Octopus calculates the U's and the bands, and Quantum ESPRESSO checks the gap with the same U's. Our own scripts read the gaps from them."}, "notes": ["Octopus calculated a U, less its J, for each shell below, from its own orbitals and occupations by ACBN0, self-consistently in PBEsol, without spin or spin–orbit coupling and with no atom moved.", "The band edges were sought on the k-mesh, and at the ground state's own edges and nearest valleys."], "values": {"band_gap_by_ACBN0_in_eV": 2.25, "mean_U_of_the_most_electronegative_anion's_p_shell_by_ACBN0_in_eV": 4.6}, "structure": {"cell": {"a": 6.673, "b": 10.693, "c": 11.352}, "sites": [["Ba", "4c", 0.25, 0.25, 0.1979], ["Sn", "8e", 0.2463, 0.5597, 0.4716], ["S", "4d", 0.25, 0.75, 0.3438], ["S", "8e", 0.0499, 0.5287, 0.6505], ["S", "8e", 0.0708, 0.1357, 0.4364]], "relaxed_in": "r²SCAN+rVV10", "starting_structure": "a measured one from the Crystallography Open Database"}, "notes_on_the_results": {"notes": ["Hubbard U: Sn 4d 17.14, S1 3p 4.72, S2 3p 4.62 and S3 3p 4.51 eV. No other shell gets one. A state counts towards a U by its share on that shell, so the U is smaller, often by half, where the shell's band mixes with another.", "Band gap: those U's give 2.25 eV (Quantum ESPRESSO, which checks it, gives 2.27 eV). It is indirect, and the least direct one is 2.29 eV. In plain PBEsol, on the same structure, the gap is 1.52 eV."]}, "run_times": {"this_calculation": ["Octopus, PBEsol ACBN0 self-consistent DFT+U ground state with a second run without U (32 atoms, 2×2×2 k-mesh, 40×64×68 real-space grid): 6.3 h on 32 vCPUs (Intel Xeon)."]}}